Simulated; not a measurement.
{"material": "amorphous Al₃₉Zr₃₉Ga₁₇Ti₅ oxide", "nominal_atomic_percent": {"Al": 14.34, "Ga": 6.25, "O": 63.24, "Ti": 1.84, "Zr": 14.34}, "how_its_cells_were_made": "The learned potential PET-MAD-S 1.6 cooled 6 melts of about 99 atoms (starting temperature 3300 to 4300 K) at 72 to 96 K/ps, with its pressure corrected to DFT's, to 45% of their starting temperature, and then to 300 K in a few ps. VASP, in r²SCAN+rVV10 without spin, then relaxed each glass's atoms and volume at 0 K. Springs kept the hot anions from pairing. So fast a quench leaves more disorder than a real glass has, and the composition may really crystallise or unmix.", "cell": "Number 6 of 6. One cell's values scatter about the glass's.", "atoms_in_the_cell": {"Al": 14, "Ga": 6, "O": 62, "Ti": 2, "Zr": 14}, "structure": {"method": "A learned potential's quench, last relaxed in r²SCAN+rVV10 by our DFT code.", "cubic_cell_side_angstrom": 10.652, "positions_angstrom": {"Al": [[3.66, 1.62, 0.41], [0.13, 5.75, 1.11], [6.96, 7.77, 3.23], [4.24, 8.06, 0.02], [9.32, 1.12, 5.73], [5.62, 5.92, 0.93], [6.92, 1.38, 4.56], [5.42, 3.68, 7.31], [10.07, 8.33, 6.18], [9.41, 1.51, 1.53], [9.04, 9.0, 1.67], [3.23, 10.05, 2.71], [9.76, 6.48, 3.51], [2.42, 3.49, 8.14]], "Ga": [[7.57, 4.87, 9.66], [0.34, 5.43, 5.78], [4.42, 7.96, 5.11], [10.61, 8.15, 9.49], [1.4, 9.77, 0.69], [4.54, 4.72, 4.41]], "O": [[6.85, 9.79, 7.93], [5.44, 1.96, 7.59], [5.38, 9.41, 10.31], [10.14, 10.0, 5.54], [1.41, 9.32, 9.49], [7.51, 0.53, 9.99], [5.62, 3.93, 3.13], [8.22, 5.64, 4.32], [5.27, 1.86, 5.08], [3.56, 7.43, 6.68], [2.18, 10.07, 6.16], [8.75, 8.02, 3.12], [0.22, 4.73, 4.09], [6.24, 7.34, 7.47], [0.39, 1.84, 2.14], [9.19, 9.25, 8.99], [6.3, 7.56, 4.9], [3.0, 2.73, 9.78], [3.96, 6.47, 1.14], [0.31, 1.77, 4.84], [8.5, 2.91, 1.88], [5.61, 4.81, 5.89], [3.39, 7.58, 9.2], [3.08, 0.75, 4.09], [8.62, 0.03, 1.97], [10.1, 1.3, 10.49], [9.24, 5.67, 1.91], [8.28, 2.33, 4.98], [0.46, 7.92, 7.56], [5.07, 9.64, 5.78], [9.08, 3.91, 9.57], [8.39, 6.55, 9.2], [0.32, 6.37, 10.11], [10.48, 8.78, 0.73], [7.6, 10.57, 5.33], [9.29, 1.17, 7.51], [3.78, 6.32, 4.12], [0.99, 4.26, 1.39], [2.7, 2.27, 6.91], [0.85, 3.5, 9.06], [6.63, 4.56, 0.55], [5.67, 6.86, 10.05], [3.06, 8.79, 1.22], [3.29, 8.69, 3.82], [3.96, 4.47, 7.99], [4.3, 0.43, 1.82], [3.01, 2.66, 1.76], [6.02, 9.13, 2.65], [5.35, 1.5, 10.63], [1.39, 9.97, 2.64], [6.41, 1.31, 2.87], [7.68, 8.67, 0.62], [8.37, 7.94, 6.34], [1.34, 4.91, 7.18], [0.0, 7.13, 5.0], [9.35, 5.31, 6.78], [3.11, 3.55, 4.2], [2.14, 0.71, 0.26], [6.61, 4.76, 8.08], [6.49, 6.37, 2.33], [0.8, 6.79, 2.41], [3.86, 10.41, 8.11]], "Ti": [[9.1, 0.48, 9.13], [6.81, 9.18, 6.18]], "Zr": [[7.63, 4.47, 2.56], [7.49, 6.02, 6.23], [2.73, 7.14, 2.6], [2.44, 8.89, 7.81], [4.62, 6.39, 8.11], [4.49, 2.13, 3.14], [1.12, 0.0, 4.53], [5.61, 0.49, 8.94], [10.31, 5.07, 8.6], [3.82, 0.87, 6.26], [1.27, 3.22, 3.33], [7.3, 8.25, 9.36], [1.19, 2.57, 0.17], [6.44, 10.54, 1.33]]}}, "density": {"method": "The volume that VASP's r²SCAN+rVV10 gave after the learned potential's quench.", "known_error": "It was 4% from the measured density (root mean square) in 45 oxide glasses and dense films.", "g_per_cm3": 4.34}, "thermal_conductivity": {"method": "Calculated by the harmonic theory of Allen and Feldman, in r²SCAN+rVV10 without spin, by our plane-wave PAW DFT code. That relaxed the cell's atoms again at its volume, to 0.003 eV/Å, and found its force constants by perturbation theory, at 500 eV and Γ. They were interpolated to 4×4×4 wavevectors, with the long-ranged forces of the Born charges. A mode's diffusivity sums its couplings to the others by the heat flux, and we gave that sum's delta function a Gaussian's standard deviation of 1.3 meV, which is four spacings of the lower half of the modes. The modes have Bose–Einstein statistics, and the structure is frozen at every temperature. Anharmonicity, the long free paths of sound waves, any electrons' heat and a film's interfaces are left out.", "known_error": "It usually reads low, and it failed its check on films. For about 55 bulk oxide glasses at room temperature, it gave a median 0.8 of the measured value, and 0.65 to 1.1 for eight in ten. About a quarter of those were measured as diffusivities, which we multiplied by our own heat capacities. For 19 oxide and nitride films the median was 0.8 too, but that range was 0.5 to 1.6, and it predicted the changes between one laboratory's films no better than assuming none. In–Zn and In–Ga–Zn oxides read 0.45 to 0.75, and no oxide of Hf or Zr could be checked. Other temperatures are nearly unchecked, and the cold values can be much lower still, as Si₃N₄'s was at 100 K.", "at_300_k_w_per_m_k": 0.966, "along_x_y_and_z_at_300_k_w_per_m_k": [0.951, 0.861, 1.09], "by_temperature_w_per_m_k": {"100 K": 0.454, "150 K": 0.647, "200 K": 0.788, "250 K": 0.891, "300 K": 0.966, "400 K": 1.06, "500 K": 1.12, "600 K": 1.15}}, "dielectric_response": {"method": "Perturbation theory in r²SCAN+rVV10 by our DFT code, on a shifted 2×2×2 mesh, with the ions' part from the harmonic modes at Γ. One soft mode can dominate that part in a cell.", "known_error": "These weren't themselves checked against measurements. In 356 oxide cells both constants were a median 2% above those of a method in VASP, whose static constant erred by about 25% against measured oxides. That one was 1.6 to 1.8 times too high for five of nine films with much La or Zr, and only 0.4 to 0.6 of the four highest measured constants, those of Nb₂O₅, SrTa₂O₆, LaLuO₃ and a bismuth borate.", "electronic_dielectric_constant": 3.66, "static_dielectric_constant": 12.5, "mean_born_charges_e": {"Al": 2.94, "Ga": 3.02, "O": -2.16, "Ti": 4.13, "Zr": 4.74}}, "run_times": ["r²SCAN+rVV10 relaxation, perturbation theory with a field and Allen–Feldman sums in our DFT code (98 atoms): 455 s on 16 vCPUs (AMD EPYC)."]}